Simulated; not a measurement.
{"formula": "Ni2MnAl", "space_group": "Fm-3m", "property": "Bader charges", "method": {"name": "r²SCAN, with Bader's analysis of the density", "program": "our DFT code", "known_error": "In our tests on over 100 crystals, our DFT code's and VASP's mean charges of an element differed by 0.01 e in the median, and by about 0.3 e at most, in perchlorates, where our DFT code's match a calculation with all the electrons."}, "notes": ["A Bader charge is not an oxidation state: in a salt it's usually smaller, and in an alloy it also counts how the atoms share the space.", "Our own script averages the atoms' charges, and gives any maximum of the density on a bond between two like atoms of a non-metal or metalloid to those atoms.", "Electrons between the atoms, as in an electride, count as an atom's unless the density has a maximum there.", "The remaining notes are on the crystal's structure and ground state.", "r²SCAN can give a metal moments that are too large, or that the real one lacks, and can choose the wrong order."], "structure": {"cell": {"a": 5.766}, "sites": [["Ni", "8c", 0.25, 0.25, 0.25], ["Mn", "4a", 0, 0, 0], ["Al", "4b", 0.5, 0.5, 0.5]], "relaxed_in": "r²SCAN", "starting_structure": "a calculated one from the Materials Project"}, "values": {"mean_charges_e": {"Ni": -1.17, "Mn": 0.58, "Al": 1.76}, "mean_basin_volumes_Å3": {"Ni": 15.4, "Mn": 10.8, "Al": 6.3}}, "ground_state": {"method": "r²SCAN", "program": "our DFT code", "energy_above_hull_meV_per_atom": 0, "magnetic_order": "ferromagnetic"}, "run_times": {"this_property": ["Our DFT code, r²SCAN single point with Bader charges (4 atoms, 16×16×16 k-mesh, spin-polarised): 20 s on 4 vCPUs (AMD EPYC)."]}}